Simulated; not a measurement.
{"what": "Modifying a surface, as before an etch: added N, on bare CoSi₂(111), ending in a Si–Co–Si trilayer", "coverage": "4 N atoms in the cell, which is 3.6 per nm², or 4/9 for each (1×1) cell of the unreconstructed face", "series": "The coverage changes, through 1, 4, 9, 14 and 18 in the cell.", "method": "Plane-wave PAW DFT in our DFT code, with a smooth cutoff centred on 570 eV, a shifted 3×3 mesh, a dipole correction, and Gaussian smearing of 0.2 eV, extrapolated to zero. Slabs and gases were relaxed in r²SCAN+rVV10. RPBE and rev-vdW-DF2 are single points on the r²SCAN+rVV10 structures and lattice, and of those only rev-vdW-DF2 has dispersion. The cell keeps the untreated lattice, so a modified layer can be strained. Energies have no zero-point, thermal or spin–orbit terms, and none is a barrier. Each slab's energy had a search for lower electronic states, spin-polarised ones included. Each gas is the lowest of a few shapes, in each functional's own lowest spin, which needn't be the measured ground state.", "starting_surface": "Co₂₇Si₅₄, over 109.8 Å². The slab was cut from the bulk crystal, with 3 Si–Co–Si trilayers. The lowest is held at the bulk's places.", "search": "Basin hopping with short anneals, on the learned potentials PET-MAD-XS and PET-MAD-S (1.6), which have no spin, tried 4,126 structures, with the added atoms on the surface, in its bonds and beneath it. From the lowest, 200 more were tried on another learned potential. The lowest structures at a neighbouring coverage (after a further search) and with other added elements were also tried here, first on a learned potential. The structure shown was missed by this coverage's own search, and found by a further search from a neighbouring coverage's lowest. The surface's own atoms could move, but none was added or lost. A structure didn't count if a molecule had come off, if two like added atoms had bonded, if one lay among the held atoms, or if it stood over 6 Å above the starting top. DFT calculated 22 of them and relaxed 8, with PET-MAD-S choosing the optimiser's steps. DFT ranked them without spin, apart from the few that had a search for lower states, and then tried 11 of the others again with spin. The lowest in this cell needn't be the real surface's form, nor one that it can reach.", "known_errors": "This surface's values haven't been checked against measurements. On elemental metals, r²SCAN+rVV10 overbound 14 measured adatoms by a mean 12% of their bonds (0.41 eV), and RPBE erred by 5%. Against nine measured enthalpies of reactions among main-group gases, the bare electronic energies were off by a mean 2% (0.16 eV) in r²SCAN+rVV10, 8% in RPBE, 5% in rev-vdW-DF2 and 2% in HSE06. Against four of tungsten's fluorides, which also lack spin–orbit coupling, r²SCAN+rVV10 overbound by a mean 7% (0.9 eV). Removal energies haven't been checked against measurements, and aren't etch rates. They can jump by several eV between coverages, with how well the hole heals. Of about 1,600 whose remaining atoms another calculation also reached, a fifth were over 10% lower with the rest in its lowest known form. RPBE's removal energies can be far below the others'. In one test each on Si, TiN and HfO₂, relaxing the slabs in RPBE at its own volume raised them by 1, 5 and 19% (up to 0.65 eV), which closed under a fifth of that difference. A second search, twice as hard and from another seed, ended over 0.05 eV a cell above or below the first in 3 of 78 plain overlayers, and in 33 of 76 rebuilt layers. Those 33 differed by a median 3% of the mean reaction energy (0.04 eV), and four by over 10%. On the same structures and one k-point, VASP differed from our DFT code by a mean 0.7% in both 173 reaction energies (0.01 eV) and 100 removal energies (0.03 eV). Lower structures can still have been missed. A rebuilt layer's shift of levels depends on the structure that its search ended in, which all the methods share. In 76 such layers a second search moved it by a mean 22% (0.24 eV) in r²SCAN+rVV10, and by up to 2 eV, with a change of sign. It moved 78 plain overlayers' shifts by a mean 4%, and seven of those by 0.05 to 0.5 eV. ", "doubts": ["Some of these results are doubtful; see the notes after them."], "lowest_structure_in_r²SCAN+rVV10": "Back bonds broken in the cell: 30. Added atoms that lie beneath a neighbour: 1. Atoms other than H, N, O, S and halogens that lie over 1.2 Å from the starting places that they best match: 8 Co (up to 2.8 Å) and 5 Si (up to 3.8 Å; 2 lifted by over 1.5 Å, and at most 1.7). With so many moved, another matching of the atoms could give far fewer broken and new bonds. New bonds among the surface's own atoms: 26 Co–Si, 5 Co–Co and 10 Si–Si.", "reaction_energies_eV (negative is downhill)": [{"reaction": "1/2 N₂(g) → N(surface)", "mean_from_the_starting_surface": {"r²SCAN+rVV10": -0.5, "RPBE": 0.15, "rev-vdW-DF2": -0.3}, "methods_on_its_sign": "they disagree, though the two with dispersion agree", "mean_from_1_to_4_in_the_cell": {"r²SCAN+rVV10": -0.67, "RPBE": 0.07, "rev-vdW-DF2": -0.38}}, {"reaction": "N(g) → N(surface)", "mean_from_the_starting_surface": {"r²SCAN+rVV10": -5.29, "RPBE": -4.91, "rev-vdW-DF2": -5.45}, "methods_on_its_sign": "they agree"}, {"reaction": "NH₃(g) → N(surface) + 3/2 H₂(g)", "mean_from_the_starting_surface": {"r²SCAN+rVV10": 0.5, "RPBE": 0.95, "rev-vdW-DF2": 0.54}, "methods_on_its_sign": "they agree"}], "taking_off_an_atom": {"about": "The energy to take one atom of the surface into the gas, alone or with ligands from within 5 Å. PET-MAD-S ranked up to 12 unlike atoms that have enough within that reach, mostly with only their own and the nearest others, and DFT relaxed what the easiest of those left behind. That had no further search, so each value is an upper bound on its reaction's energy in this cell. A lone atom was taken from a modified site. Bonds and moves are net changes, since a like atom can drop into the hole. Only these products were tried.", "from_the_starting_surface": [{"leaves_as": "Co(g)", "its_unpaired_electrons_in_r²SCAN+rVV10": 3, "energy_eV": {"r²SCAN+rVV10": 6.18, "RPBE": 5.77, "rev-vdW-DF2": 6.63}, "methods_on_the_sign": "they agree", "bonds_cut": {"Co–Si": 7}, "atoms_tried": 1, "largest_move_of_the_rest_Å": 0.15}]}, "the_modified_layer": {"about": "All in r²SCAN+rVV10, as means over each group. For the surface's own atoms, two numbers are the values before and after the modification. Bonds are judged by distance. A back bond joins two of the starting surface's atoms, other than H and terminal groups, and counts as broken once it's 25% longer or another atom has gone into it. ICOHP (more negative for a stronger covalent bond, and not a bond energy) and the bond order ICOBI come from our DFT code's own, still provisional projection, and compare only between bonds of the same elements. Bader's charges are left out where their basins are in doubt. Löwdin's depend on the projection, and show only trends.", "added_atoms": [{"atoms": "3 N, bonded to 3 Si", "height_over_those_Å": 0.52, "Bader_charge_e": -2.34, "Löwdin_charge_e": -0.9, "N–Si": {"length_Å": 1.778, "range_Å": [1.68, 1.88], "ICOHP_eV": -7.48, "ICOBI": 0.81}}, {"atoms": "1 N, bonded to 3 Si, with at least one of those over 0.6 Å above it", "height_over_those_Å": 0.11, "Bader_charge_e": -2.36, "Löwdin_charge_e": -0.92, "N–Si": {"length_Å": 1.757, "range_Å": [1.66, 1.81], "ICOHP_eV": -7.61, "ICOBI": 0.82}}], "lowest_and_highest_added_atom_over_the_starting_top_Å": [-0.6, 0.55], "mean_distance_to_the_nearest_like_added_atom_Å": {"N": 2.77}, "the_surface's_atoms": [{"atoms": "5 Si, bonded to 1 N of the added atoms", "rise_Å": 0.41, "Bader_charge_e": [0.5, 0.77], "change_of_Löwdin_charge_e": 0.38, "back_bonds_an_atom": {"before": 3.6, "kept": 1.6, "broken": 2.0, "new": {"Si": 2.2}}, "kept_back_bonds": {"to": "Co", "length_Å": [2.293, 2.434], "ICOHP_eV": [-1.95, -1.65], "ICOBI": [0.317, 0.288]}}, {"atoms": "2 Si, bonded to 2 N of the added atoms", "rise_Å": -0.19, "Bader_charge_e": [0.41, 1.81], "change_of_Löwdin_charge_e": 0.78, "back_bonds_an_atom": {"before": 3.0, "kept": 2.0, "broken": 1.0}, "kept_back_bonds": {"to": "Co", "length_Å": [2.265, 2.35], "ICOHP_eV": [-2.43, -2.4], "ICOBI": [0.438, 0.414]}}, {"atoms": "1 Si, bonded to 3 N of the added atoms", "rise_Å": 0.3, "Bader_charge_e": [0.41, 3.01], "change_of_Löwdin_charge_e": 1.53, "back_bonds_an_atom": {"before": 3.0, "kept": 0.0, "broken": 3.0}}], "broken_back_bonds_in_the_cell": 30, "the_cell's_net_and_summed_absolute_moments_μB": {"after": [2.32, 3.3]}}, "levels_eV": {"work_function_before_and_after": {"r²SCAN+rVV10": [5.33, 4.64], "RPBE": [5.05, 4.43], "rev-vdW-DF2": [5.3, 4.68]}, "its_change": {"r²SCAN+rVV10": -0.69, "RPBE": -0.61, "rev-vdW-DF2": -0.61}}, "other_structures": {"others_that_r²SCAN+rVV10_relaxed_to_within_0.01_to_0.2_eV_a_cell": 0, "some_with_other_sites_or_bonds (which needn't be the next lowest)": [{"r²SCAN+rVV10_energy_above_this_one_eV_a_cell": 0.75, "added_atoms": "2 N bonded to 1 Co and 2 Si; 1 N bonded to 1 Co and 3 Si; 1 N bonded to 3 Co and 2 Si, with at least one of those over 0.6 Å above it. Broken bonds of the surface's own: 6. New ones: 2."}]}, "structure": {"about": "Relaxed in r²SCAN+rVV10, in Cartesian Å, and without its 36 deepest atoms.", "cell": [[11.259, 0.0, 0.0], [-5.629, 9.75, 0.0], [0.0, 0.0, 27.0]], "added": ["N 2.02 9.23 10.14", "N 0.39 6.71 10.10", "N 3.18 6.73 10.08", "N -0.60 9.07 8.99"], "others": ["Si -2.77 5.23 11.29", "Si 8.58 3.11 10.16", "Si 0.61 8.36 9.89", "Si 6.75 6.10 9.88", "Si -3.96 8.54 9.77", "Si 4.55 5.67 9.75", "Si -0.40 2.34 9.73", "Si -1.28 6.00 9.59", "Si 7.43 1.19 9.55", "Si 3.54 8.38 9.46", "Si 1.80 5.98 9.33", "Co -0.05 0.15 8.92", "Co 5.62 7.55 8.47", "Si -1.93 7.97 8.45", "Si 7.70 4.34 8.33", "Si 3.68 4.09 8.32", "Si 5.43 0.93 8.30", "Si 0.00 4.26 8.27", "Si 1.89 1.16 8.24", "Si 9.27 1.14 8.12", "Co 5.68 5.27 7.56", "Co 3.76 2.09 7.40", "Co -3.70 8.77 7.35", "Co -1.81 5.42 7.34", "Co 1.86 5.33 7.32", "Co -0.05 2.17 7.30", "Co 3.75 8.75 7.27", "Si 3.79 6.52 6.87", "Si 7.48 6.54 6.80", "Si 5.63 9.73 6.57", "Si 5.67 3.24 6.56", "Si 1.87 3.22 6.55", "Si 1.84 9.73 6.51", "Si 0.06 6.54 6.50", "Si 9.35 3.26 6.46", "Si -1.89 9.74 6.35", "Co 5.62 1.08 5.97", "Co -1.87 7.59 5.97", "Co 3.79 4.33 5.96", "Co 7.51 4.38 5.96", "Co 5.64 7.55 5.92", "Co 1.93 7.56 5.90", "Co 0.00 4.33 5.87", "Co 1.87 1.10 5.85", "Co 9.36 1.10 5.84"]}, "notes_on_the_results": {"doubts": ["It's magnetic in r²SCAN+rVV10 (3.3 μB over all atoms) but hardly or not at all in rev-vdW-DF2, so that may be r²SCAN's known excess of magnetism."]}, "run_times": ["r²SCAN+rVV10 relaxation of the starting surface in our DFT code, with other functionals' single points (81 atoms): 1,165 s on 16 vCPUs (AMD EPYC).", "r²SCAN+rVV10 relaxations of a gas in our DFT code, with other functionals' single points, 5 runs (1 to 4 atoms): 29 to 666 s each on 8 vCPUs (AMD EPYC, Intel Xeon).", "relaxations with the treatment undone, on the learned potential PET-MAD-S (1.6): 17 s on 32 vCPUs (Intel Xeon 6975P-C).", "r²SCAN+rVV10 relaxations of the surfaces that products leave behind, in our DFT code, with other functionals' single points (80 atoms): 651 s on 32 vCPUs (Intel Xeon).", "basin hopping on the learned potentials PET-MAD-XS and PET-MAD-S (1.6), 3 runs (85 atoms): 894 to 1,423 s each on 16 vCPUs (AMD EPYC, Intel Xeon).", "random changes to structures, with no calculation: 7 s on 4 vCPUs (AMD EPYC).", "relaxations with a learned potential, and not DFT, 2 runs (85 atoms): 2 to 24 s each on one shared H100.", "r²SCAN+rVV10 relaxations of a coverage's candidates in our DFT code, with other functionals' single points, 4 runs (85 atoms): 2,043 to 6,602 s each on 32 vCPUs (Intel Xeon, Intel Xeon 6975P-C).", "a look for atoms to remove, on the learned potential PET-MAD-S (1.6): 1 s on 32 vCPUs (Intel Xeon 6975P-C)."]}